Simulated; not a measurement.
{"material": "amorphous SiO₂/largely crystalline HfO₂ with an oxide layer of 75% Ba and 25% Nb", "family": "dipole layers between amorphous silica and largely crystalline hafnia", "design": {"dopant": "Nb", "codopant": "Ba", "share": 75}, "added_cations_1e14_per_cm2": {"Ba": 5.44, "Nb": 1.81}, "method": "Learned potentials made this structure. NEP89 quenched the two films, and PET-MAD relaxed them, and then, with every mass set to 25 u, melted the middle of the stack at 5000 K, held it at 3200 K for 4.5 ps, cooled it to 1400 K in 9 ps and then to 100 K, and relaxed it. r²SCAN at 500 eV (PAW, Γ point, dipole correction) then relaxed it for up to 12 steps, towards 0.12 eV/Å. Atoms tagged 0 stayed where the potentials put them, and those tagged 2 moved as one body. The undoped stacks' and crystalline oxides' values were calculated beforehand in the DFT code, with the same PAW files. A threshold shift is the vacuum step of a blank, which is the same stack with a layer of HfO₂, less this stack's.", "check_against_measurements": "This method missed its check: for six elements, differences between mean shifts were 0.32 V off, where 0.25 was allowed and predicting no change gives 0.44. That supports a large change's direction, and not its size. The other quantities are unchecked. No measured shift was compared for Ba. No measured shift was compared for Nb.", "limits": "There is no silicon channel, gate metal or fixed charge, and the layer was put at the interface by hand. The potentials have no explicit long-range electrostatics. PET-MAD's energies favour large dipoles more than r²SCAN's do, so it probably exaggerates differences between layers. The slab's free faces can set its gap. The melt's height is fixed by an assumed volume for each oxide, which the added thickness mostly repeats.", "note": "This is one small glass. Its step scatters from glass to glass by 0.6 to 1.2 V, depending on the layer, so only the mean of many is a prediction. A state's shares are as the DFT code divides it among the atoms, and another division would give other shares.", "zero_of_the_shifts": "The blank only adds HfO₂ to HfO₂, which should shift nothing, yet its vacuum step lies 0.26 ± 0.05 V from that of the stack with no layer, for an unknown cause. So the zero of these shifts is unsure by about that much, and those from the blank were mostly more negative than the measured ones.", "threshold_shift_of_all_cells_V": {"mean": -1.18, "standard_error": 0.075, "cells": 127, "mean_from_the_stack_with_no_layer": -0.92}, "r2SCAN": {"vacuum_step_hafnia_less_silica_eV": -0.242, "slab_gap_eV": 4.04, "highest_filled_state_shares": {"O": 0.94, "Si": 0.0, "Hf": 0.03, "Ba": 0.04, "Nb": 0.0}, "lowest_empty_state_shares": {"O": 0.66, "Si": 0.32, "Hf": 0.0, "Ba": 0.01, "Nb": 0.0}, "threshold_shift_V": -0.756, "largest_force_left_eV_per_angstrom": 0.491, "dopants": {"Ba": {"effective_coordination_number": 5.16, "oxygen_bond_angstrom": 2.701, "share_of_its_oxygens_on_Si": 0.38, "share_of_its_oxygens_on_Hf": 0.62}, "Nb": {"effective_coordination_number": 4.34, "oxygen_bond_angstrom": 1.897, "share_of_its_oxygens_on_Si": 0.3, "share_of_its_oxygens_on_Hf": 0.4}}, "Si_O_Si_bridges": 43, "oxygens_on_one_Si": 10, "O_O_bonds": 0}, "structure_from_the_learned_potentials": {"cell_angstrom": [10.5, 10.5, 30.0], "elements": "O O Si Si Si Si O Si O O O Si O O O O O O O O Si Si Si Si O O O O O O O Si O O O O O O Si O Si O O O Si Si Si Si O O Si Si Si O O O Si O O O O O O Si Si Si O O O O O O Hf O O O Hf O Hf O O Hf Hf O Hf O O O O Hf O Hf Hf O O O O O O O O O O O O O O O O Hf O O Hf Hf O Hf O O O O Hf Hf Hf O Hf Hf Hf Hf O O O O O O Hf O O O O Hf Hf O O Hf Ba Ba O O O O O O Nb O Ba O Ba O O Nb Ba O Ba", "tags": "0100001111100111010100100100001000100110110110111110111110110001001100001121112222212221222111221122212121111112122221121212122112112221121121211111111111111111111", "positions_angstrom": [[1.488, 1.186, 7.033], [3.357, 1.418, 9.793], [5.208, 3.607, 6.377], [2.001, 6.512, 8.598], [0.108, 1.765, 7.728], [2.524, 10.424, 6.807], [0.897, 9.84, 12.364], [5.67, 3.542, 11.599], [4.573, 5.503, 9.991], [0.029, 4.796, 11.844], [5.754, 4.879, 12.472], [10.142, 4.735, 8.028], [2.964, 9.984, 8.326], [8.0, 0.649, 10.434], [4.679, 9.771, 10.448], [6.439, 9.144, 12.244], [0.076, 7.246, 5.234], [7.571, 9.088, 14.669], [6.92, 10.474, 6.246], [6.652, 2.319, 12.065], [5.449, 0.636, 6.58], [6.545, 5.991, 6.519], [1.098, 5.926, 12.465], [3.738, 6.014, 6.242], [5.057, 3.62, 7.994], [4.135, 3.203, 11.318], [7.717, 6.801, 5.763], [5.443, 2.107, 5.9], [2.614, 6.814, 5.41], [1.752, 9.341, 5.876], [2.513, 7.149, 9.963], [5.653, 4.68, 9.057], [9.348, 0.839, 7.218], [1.266, 7.563, 7.602], [8.964, 8.616, 12.54], [9.539, 5.99, 7.207], [3.376, 6.123, 7.827], [9.955, 2.465, 19.492], [10.399, 8.783, 11.757], [9.103, 8.836, 6.349], [4.806, 9.123, 11.952], [10.28, 1.122, 9.259], [10.342, 3.314, 7.247], [6.521, 3.942, 10.189], [8.652, 1.739, 18.65], [9.23, 7.217, 6.163], [2.835, 2.237, 11.09], [7.723, 9.506, 13.169], [4.545, 7.516, 11.679], [9.535, 4.174, 9.492], [10.393, 3.548, 10.794], [4.172, 0.146, 9.205], [3.63, 6.43, 10.934], [0.456, 7.264, 11.764], [9.916, 9.194, 10.241], [8.253, 0.575, 13.027], [8.047, 1.578, 11.756], [7.96, 9.428, 8.443], [9.318, 2.612, 11.64], [2.55, 1.481, 12.444], [6.523, 4.466, 5.951], [3.907, 4.44, 5.814], [3.986, 0.092, 6.06], [9.074, 10.367, 9.512], [1.427, 7.761, 5.985], [8.323, 10.082, 7.016], [0.936, 5.79, 14.025], [2.635, 5.667, 11.975], [5.176, 6.732, 6.052], [1.083, 5.178, 8.638], [6.45, 5.825, 8.17], [5.37, 0.556, 8.199], [7.482, 4.118, 20.64], [6.14, 3.814, 16.349], [7.557, 4.237, 22.944], [9.235, 5.083, 21.117], [2.928, 9.206, 19.323], [0.391, 5.507, 18.876], [7.558, 8.018, 24.323], [0.563, 6.771, 22.741], [4.058, 4.243, 22.953], [5.808, 5.353, 23.227], [4.056, 8.021, 24.329], [9.181, 7.547, 19.861], [5.808, 0.109, 23.236], [0.558, 4.242, 22.953], [9.308, 1.472, 24.716], [4.806, 6.343, 15.165], [2.307, 1.477, 24.723], [4.058, 2.773, 24.347], [5.808, 1.474, 24.713], [0.369, 6.419, 20.589], [8.738, 6.701, 17.924], [2.332, 2.422, 19.706], [2.308, 9.169, 24.76], [2.308, 3.921, 24.766], [1.157, 0.185, 18.726], [9.83, 10.484, 20.905], [9.304, 3.917, 24.765], [0.561, 9.496, 22.943], [4.05, 1.524, 22.76], [5.957, 5.486, 21.13], [2.306, 6.726, 24.706], [3.321, 1.036, 15.868], [7.556, 1.519, 22.758], [1.373, 3.088, 16.986], [4.939, 3.051, 14.206], [5.241, 3.268, 20.144], [9.99, 8.244, 17.456], [5.905, 4.907, 14.552], [5.642, 0.275, 21.134], [4.046, 6.772, 22.743], [5.583, 4.126, 18.262], [0.56, 8.019, 24.328], [5.81, 9.165, 24.755], [2.308, 0.115, 23.241], [7.558, 9.492, 22.937], [9.485, 5.185, 16.712], [7.133, 7.664, 17.721], [4.056, 9.496, 22.943], [10.125, 9.285, 19.199], [0.558, 2.772, 24.348], [4.255, 1.55, 20.589], [9.309, 6.722, 24.695], [0.831, 1.358, 20.616], [9.308, 5.353, 23.227], [2.307, 5.359, 23.232], [4.09, 6.057, 20.508], [2.449, 0.229, 21.138], [5.811, 3.919, 24.766], [7.457, 5.032, 18.893], [1.223, 8.184, 19.982], [5.806, 6.725, 24.694], [0.56, 1.524, 22.76], [7.558, 2.77, 24.344], [2.229, 5.565, 21.075], [7.433, 2.427, 19.433], [9.306, 9.162, 24.753], [4.239, 7.959, 20.189], [10.363, 3.853, 17.888], [9.309, 0.109, 23.236], [3.945, 0.441, 18.891], [7.556, 6.766, 22.739], [2.555, 1.62, 17.729], [9.449, 10.31, 15.838], [6.766, 8.593, 20.334], [1.404, 2.993, 10.587], [8.661, 0.13, 18.509], [4.231, 2.752, 17.569], [1.69, 9.16, 14.918], [3.953, 9.702, 13.161], [9.002, 2.384, 17.196], [4.984, 2.094, 15.772], [4.322, 5.549, 18.607], [7.858, 6.219, 11.821], [6.265, 0.879, 15.864], [9.815, 3.766, 14.472], [0.718, 1.207, 14.53], [3.132, 8.572, 17.584], [1.985, 0.096, 13.836], [5.382, 8.731, 16.013], [7.781, 5.299, 14.108], [2.142, 6.796, 16.078]]}, "structure_after_r2SCAN": {"cell_angstrom": [10.5, 10.5, 30.0], "elements": "O O Si Si Si Si O Si O O O Si O O O O O O O O Si Si Si Si O O O O O O O Si O O O O O O Si O Si O O O Si Si Si Si O O Si Si Si O O O Si O O O O O O Si Si Si O O O O O O Hf O O O Hf O Hf O O Hf Hf O Hf O O O O Hf O Hf Hf O O O O O O O O O O O O O O O O Hf O O Hf Hf O Hf O O O O Hf Hf Hf O Hf Hf Hf Hf O O O O O O Hf O O O O Hf Hf O O Hf Ba Ba O O O O O O Nb O Ba O Ba O O Nb Ba O Ba", "tags": "0100001111100111010100100100001000100110110110111110111110110001001100001121112222212221222111221122212121111112122221121212122112112221121121211111111111111111111", "positions_angstrom": [[1.488, 1.186, 7.033], [3.397, 1.448, 9.771], [5.208, 3.607, 6.377], [2.001, 6.512, 8.598], [0.108, 1.765, 7.728], [2.524, 10.424, 6.807], [0.512, 9.836, 12.414], [5.702, 3.472, 11.643], [4.561, 5.485, 9.997], [0.092, 4.745, 11.902], [5.885, 4.687, 12.656], [10.142, 4.735, 8.028], [2.964, 9.984, 8.326], [8.075, 0.572, 10.439], [4.743, 9.769, 10.417], [6.267, 9.304, 12.548], [0.076, 7.246, 5.234], [7.95, 8.939, 14.652], [6.92, 10.474, 6.246], [6.655, 2.193, 11.951], [5.449, 0.636, 6.58], [6.545, 5.991, 6.519], [1.119, 5.917, 12.512], [3.738, 6.014, 6.242], [5.057, 3.62, 7.994], [4.143, 3.181, 11.395], [7.717, 6.801, 5.763], [5.443, 2.107, 5.9], [2.614, 6.814, 5.41], [1.752, 9.341, 5.876], [2.519, 7.178, 9.95], [5.653, 4.68, 9.057], [9.348, 0.839, 7.218], [1.266, 7.563, 7.602], [8.695, 8.55, 12.178], [9.539, 5.99, 7.207], [3.376, 6.123, 7.827], [11.48, 2.129, 19.692], [10.234, 8.691, 11.643], [9.103, 8.836, 6.349], [4.766, 9.136, 11.935], [10.308, 1.112, 9.246], [10.342, 3.314, 7.247], [6.5, 3.955, 10.217], [10.047, 1.473, 19.072], [9.23, 7.217, 6.163], [2.824, 2.269, 11.041], [7.747, 9.471, 13.195], [4.593, 7.516, 11.648], [9.542, 4.205, 9.512], [10.415, 3.547, 10.806], [4.172, 0.146, 9.205], [3.636, 6.45, 10.918], [0.395, 7.224, 11.796], [10.026, 9.126, 10.081], [8.3, 0.524, 13.02], [8.096, 1.514, 11.753], [7.96, 9.428, 8.443], [9.328, 2.597, 11.61], [2.4, 1.487, 12.336], [6.523, 4.466, 5.951], [3.907, 4.44, 5.814], [3.986, 0.092, 6.06], [9.122, 10.332, 9.475], [1.427, 7.761, 5.985], [8.323, 10.082, 7.016], [1.061, 5.829, 14.075], [2.644, 5.695, 11.956], [5.176, 6.732, 6.052], [1.083, 5.178, 8.638], [6.45, 5.825, 8.17], [5.37, 0.556, 8.199], [8.743, 3.821, 21.014], [7.061, 3.794, 16.536], [8.853, 3.912, 23.317], [10.515, 4.798, 21.5], [4.16, 8.873, 19.675], [1.509, 5.181, 19.215], [8.854, 7.693, 24.696], [1.859, 6.446, 23.114], [5.354, 3.918, 23.326], [7.104, 5.028, 23.6], [5.352, 7.696, 24.702], [10.446, 7.267, 20.178], [7.104, -0.216, 23.609], [1.854, 3.917, 23.326], [10.604, 1.147, 25.089], [5.301, 6.171, 15.381], [3.603, 1.152, 25.096], [5.354, 2.448, 24.72], [7.104, 1.149, 25.086], [1.63, 6.096, 20.939], [10.007, 6.386, 18.281], [3.731, 2.083, 20.188], [3.604, 8.844, 25.133], [3.604, 3.596, 25.139], [2.49, -0.142, 19.135], [11.124, 10.179, 21.233], [10.6, 3.592, 25.138], [1.857, 9.171, 23.316], [5.346, 1.199, 23.133], [7.2, 5.192, 21.501], [3.602, 6.402, 25.08], [4.684, 0.606, 16.485], [8.852, 1.194, 23.131], [2.715, 2.756, 17.364], [5.719, 2.706, 14.6], [6.675, 2.915, 20.427], [11.206, 7.956, 17.748], [6.342, 4.697, 14.734], [6.968, -0.071, 21.522], [5.342, 6.447, 23.116], [6.829, 3.919, 18.555], [1.856, 7.694, 24.701], [7.106, 8.84, 25.128], [3.604, -0.21, 23.614], [8.854, 9.167, 23.31], [10.748, 4.982, 16.94], [8.394, 7.346, 18.002], [5.352, 9.171, 23.316], [11.413, 8.996, 19.495], [1.854, 2.447, 24.721], [5.614, 1.224, 20.952], [10.605, 6.397, 25.068], [2.157, 1.024, 21.015], [10.604, 5.028, 23.6], [3.603, 5.034, 23.605], [5.352, 5.786, 20.902], [3.741, -0.136, 21.52], [7.107, 3.594, 25.139], [8.726, 4.674, 19.212], [2.464, 7.869, 20.357], [7.102, 6.4, 25.067], [1.856, 1.199, 23.134], [8.854, 2.445, 24.717], [3.489, 5.257, 21.427], [9.001, 2.042, 20.14], [10.602, 8.837, 25.126], [5.531, 7.664, 20.503], [11.647, 3.578, 18.089], [10.605, -0.216, 23.609], [5.266, 0.062, 19.299], [8.852, 6.441, 23.112], [3.841, 1.315, 18.2], [9.956, 9.975, 16.093], [8.074, 8.247, 20.789], [1.425, 3.036, 10.486], [10.015, -0.122, 18.791], [5.544, 2.432, 18.021], [1.788, 9.144, 14.864], [3.674, 9.677, 12.934], [10.103, 2.254, 17.633], [6.124, 1.834, 16.176], [5.588, 5.285, 19.005], [7.974, 6.006, 11.819], [7.584, 0.815, 16.212], [10.1, 3.69, 14.787], [0.946, 1.185, 14.635], [4.102, 8.218, 17.91], [1.88, -0.02, 13.609], [6.356, 8.232, 16.594], [8.127, 5.17, 14.108], [2.675, 6.959, 15.986]]}, "run_times": ["melt and quench of 2 cells with the learned potential PET-MAD, 64 runs (163 atoms): 2,901 to 10,385 s each on 4 vCPUs (AMD EPYC, Intel Xeon).", "r²SCAN relaxation, 127 runs (163 atoms): 127 to 1,508 s each on 16 vCPUs (AMD EPYC, Intel Xeon).", "HSE06 single point, 4 runs (163 atoms): 476 to 915 s each on 16 vCPUs (AMD EPYC, Intel Xeon)."]}